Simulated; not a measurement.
{"formula": "Ca2Ni4ZnP3", "space_group": "P-4m2", "property": "surface energy and work function", "of": {"face": "(0 0 1)", "terminations": ["Ca, with P at 1.10 Å beneath it as cut", "Ni, with ZnP at 1.24 Å beneath it as cut"]}, "method": {"name": "r²SCAN on a slab", "program": "dft", "known_error": "In our r²SCAN tests, work functions were 0.2 eV too low on average and up to 0.7 (37 faces of 16 crystals), and five elements' mean surface energies within 21% of measurement; compounds' are untested."}, "notes": ["The slab has no spin, so any moment that Ni would take up at the face is left out.", "The surface stress is rough: in our test on one face of a metal, it went from 0.8 to 1.9 N/m with the mesh and the thickness.", "The cut breaks 12.9 Ca–P (3.08 Å) and 6.5 Ni–P (2.23 Å) bonds per nm², for the two new faces together.", "The slab's two sides differ, so its energy and stress are their means, and any pair of numbers is in the order of the terminations.", "The slab is bare and stoichiometric. A learned potential (PET-OMat) chose its cut and starting positions, from which r²SCAN relaxed it, with its middle held. A reconstruction may have been missed, and no other thickness was tried."], "values": {"mean_surface_energy_J_per_m2": 1.51, "work_function_eV": [2.65, 4.22], "mean_tensile_surface_stress_averaged_over_directions_N_per_m": 0.7, "outer_atoms_move_out_from_slab_middle_A": [{"Ca": -0.1}, {"Ni": -0.18}]}, "structure": {"cell": {"a": 3.933, "c": 9.36}, "sites": [["Ca", "2g", 0, 0.5, 0.2461], ["Ni", "1a", 0, 0, 0], ["Ni", "1b", 0.5, 0.5, 0], ["Ni", "2g", 0, 0.5, 0.6329], ["Zn", "1c", 0.5, 0.5, 0.5], ["P", "1d", 0, 0, 0.5], ["P", "2g", 0, 0.5, 0.8709]], "relaxed_in": "r²SCAN", "starting_structure": "a calculated one from the Alexandria database", "slab": {"atoms": 20, "thickness_A": 18.7, "surface_cell": {"a": 3.93, "b": 3.93, "gamma": 90.0}}}, "ground_state": {"method": "r²SCAN", "program": "dft", "energy_above_hull_meV_per_atom": 44, "magnetic_order": "none"}, "notes_on_the_results": {"notes": ["Another cut of this face gives 1.31 J/m², as the mean of its two sides."]}, "run_times": {"this_property": ["The learned potential PET-OMat, first guess at the structure, which DFT may not use (10 atoms): 12 s on 4 vCPUs (AMD EPYC).", "The learned potential PET-OMat, screening and relaxations of candidate slabs, 3 runs (at most 112 atoms): from 31 s (1 face) to 4.3 min (13 faces) on 16 vCPUs (AMD EPYC), summing to 5.5 min.", "r²SCAN relaxation in a fixed cell, 4 runs (cell with vacuum): from 32 s (20 atoms, 100 k-points, 4 steps) to 2.0 min (50 atoms, 28 k-points, 5 steps) on 16 vCPUs, summing to 4.5 min.", "r²SCAN single point, 8 runs: from 19 s (10 atoms, 1,428 k-points) to 69 s (50 atoms, 50 k-points, cell with vacuum) on 16 vCPUs, summing to 6.2 min.", "Together these used 4.3 vCPU-hours.", "These runs were for 4 cuts of its faces together."]}}